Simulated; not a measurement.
{"formula": "VMo3", "space_group": "Fm-3m", "property": "Bader charges", "method": {"name": "r²SCAN, with Bader's analysis of the density", "program": "our DFT code", "known_error": "In our tests on over 100 crystals, our DFT code's and VASP's mean charges of an element differed by 0.01 e in the median, and by about 0.3 e at most, in perchlorates, where our DFT code's match a calculation with all the electrons."}, "notes": ["Sites are numbered by element in the order of the structure's list, and are given only where an element's atoms differ by 0.05 e or more.", "A Bader charge is not an oxidation state: in a salt it's usually smaller, and in an alloy it also counts how the atoms share the space.", "Our own script averages the atoms' charges, and gives any maximum of the density on a bond between two like atoms of a non-metal or metalloid to those atoms.", "Electrons between the atoms, as in an electride, count as an atom's unless the density has a maximum there."], "values": {"mean_charges_e": {"V": 0.74, "Mo": -0.25}, "charges_of_unlike_sites_e": {"Mo1": -0.15, "Mo2": -0.3}, "mean_basin_volumes_Å3": {"V": 10.7, "Mo": 16.4}}, "structure": {"cell": {"a": 6.214}, "sites": [["V", "4a", 0, 0, 0], ["Mo", "4b", 0.5, 0.5, 0.5], ["Mo", "8c", 0.25, 0.25, 0.25]], "relaxed_in": "r²SCAN", "starting_structure": "a calculated one from the Open Quantum Materials Database"}, "ground_state": {"method": "r²SCAN", "program": "our DFT code", "energy_above_hull_meV_per_atom": 3, "magnetic_order": "none"}, "run_times": {"this_property": ["Our DFT code, r²SCAN single point with Bader charges (4 atoms, 15×15×15 k-mesh): 10 s on 4 vCPUs (AMD EPYC)."]}}